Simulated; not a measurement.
{"film": "amorphous In–Sn–Zn oxide (In:Sn:Zn = 3:1:2)", "defect": "one added H", "series": "Added H atoms in amorphous In–Sn–Zn oxide (In:Sn:Zn = 3:1:2), from site to site", "method": "Plane-wave PAW DFT in our DFT code, at the one k-point (¼, ¼, ¼) and at the film's own fixed lattice. r²SCAN found the structures, with the middle of a smooth cutoff at 330 eV in the searches and then at 540 eV. HSE06, DD-PBE0 and HISS are single points at those structures, at 510 eV. DD-PBE0 has 1/ε∞ = 0.251 of exact exchange, by the film's calculated ε∞, and HISS is a double range-separated hybrid. An even number of electrons was relaxed without spin, and then tested for a lower magnetic state in r²SCAN, but in the hybrids only at saddles with a narrow gap. \"HSE06, relaxed\" is no single point, but has each structure converged again in HSE06. At each charge DFT relaxed starting structures about the site, and for a full shell that stayed there a learned potential proposed more. The lowest form at the site was taken, which needn't be the lowest in the cell. Where hops were searched, it then settled, step by step, into any lower minimum that it reaches with its electrons kept, either over less than 0.2 eV or, if that minimum is no hop away, by a way no higher than its lowest hop. Values are for the settled form unless they say otherwise. H was searched throughout one sphere, of radius 3.5 Å about an O, so its forms lie at different places. At +1 it's a hydroxyl. At −1 it was searched as H⁻ on metal, and separately as a hydroxyl beside two electrons that metals trap within 4.2 Å of the H, and a level takes the lower of those in each method unless it says otherwise. That second search mostly began by drawing two metals together as the O between them made way, or by making room for a lone pair on any Sn, Sb or Ge. It had no learned potential, hops or settling, so how fast its form arises is unknown, and charge 0 wasn't started from it. A hop moves an O or H by over 1.5 Å to another site, or changes what an H is bonded to. It keeps any trapped electrons at every minimum and saddle on its way, and in r²SCAN has a barrier back of at least 0.15 eV. Its barrier is r²SCAN's highest saddle over the start, with no zero-point energy or correction for images. Where it has several, those within 0.1 eV of that one were tested too, and some lower ones, as where its prefactor is large. Its rate adds the waiting time over any of them that lengthens the wait by a quarter or more in some method. An untested one may still be the slowest. A rate is along that one way, and counts no time in any minimum but the start. A hop's end may fall further. A single hop may be undone, so these aren't the activation energies of diffusion. Climbing-image nudged elastic bands (NEBs) ran towards the likeliest neighbouring minima. A saddle was sought at each hump, and any that converged was relaxed down both sides, until saddles, or NEBs with no hump, joined the two ends, or a few rounds had run. The lowest hops found are given, with each sort of end in turn. Rates are from harmonic transition-state theory with quantum modes and no thermal expansion, times Skodje and Truhlar's tunnelling factor for a parabolic barrier. A prefactor is one saddle's rate divided by exp(−barrier/kT), so it includes the zero-point energy, which the barrier leaves out. Every method's rate has r²SCAN's prefactor, in which any other mode within 15 cm⁻¹ of zero counts as 15. The modes are the whole cell's, at the lower cutoff. Structures and charges are r²SCAN's. A metal counts as bonded to O and to H within 2.65 and 2.45 Å for In, 2.6 and 2.35 Å for Sn and 2.5 and 2.25 Å for Zn. A bond to O is broken or made if it passes that by 0.15 Å on both sides. Coordinates are in Å from the O, the vacant site, the H or the middle of two H.", "film's_making": "The film is modelled by 6 cubic and periodic cells of 145 atoms, with no surface and no hydrogen of their own. They're fully oxidised (In at +3, Sn at +4, Zn at +2), so no cation dopes them, and they have no carriers. A learned potential cooled each from a melt, at 30 K/ps from 1,900 to 700 K, at no pressure. Its cations began mixed at random, and cells so small can't show whether they would separate. r²SCAN relaxed the cells to zero pressure, though a cube keeps a shear stress, mostly of 1 to 2 GPa, and aged them: it put a vacancy (neutral, and +2) or a proton at each O, or a hydride beside each metal atom, relaxed, undid that and relaxed again, and kept forms that were over 0.04 eV lower with no O–O or metal–metal bond. A wider search can still find lower ones. A sputtered or ALD film isn't made so, and its structure may differ.", "known_errors": "A random sample of defects was repeated, across some tens of amorphous oxides of In or Sn with various other cations. At the same structures, 55 r²SCAN barriers differed in VASP by 0.04 eV (root mean square; 5% of their mean). Against the RPA at the same structures, 227 barriers differed by 14% of their mean in r²SCAN, 8% in HSE06, 7% in DD-PBE0 and 18% in HISS (root mean squares). On average r²SCAN's were 7% lower, and HISS's 7% higher. The following tests are of the same methods in amorphous In–Ga–Zn oxides, and not in this film. At 34 sites r²SCAN's search was repeated with twice the effort and another seed. Of their 50 lowest barriers, 37 stayed within 0.05 eV. The rest moved by a median of 24%, and three several-fold, mostly as the defect began in another form. At the full cutoff and with opposite finite differences, 12 hops' r²SCAN prefactors moved by 0.08 of a decade (root mean square; 20%), but the harmonic approximation itself wasn't tested. Converged again in cells eight times as large, in r²SCAN at the lower cutoff, 61 barriers moved by 0.10 eV (root mean square; 12% of their mean), and most where the defect rearranges the film widely. Nine more had saddles whose filled level lay over r²SCAN's conduction edge or within 0.3 eV of it, and at least four of those ionised. Even with their electrons kept at the defect, the nine fell by 25% on average (17% in HSE06 at those structures), and two by over 75%. ", "lab_check": "Nothing that this method gives for defects in this film has been checked against measurements. Against six measured amorphous oxides with Sn or Mg, HSE06's gaps were on average 31% too narrow, and HISS's and DD-PBE0's 12 and 15% off (root mean squares). What follows is of the same method in oxides of In, Ga and Zn alone. We found no measurement of single hops in a film, or of H⁻'s, so only H⁺'s long-range diffusion was tested. For H⁺ in crystalline In₂O₃, HSE06's diffusivity at 450 °C was 6 times the measured one, within our bar of 30 times, but its activation energy was 44% (0.21 eV) too high, which misses our bar of 25%. In amorphous InGaZnO₄, HSE06's diffusivity (a geometric mean of eight cells) was off from four measured ones by a factor of 12 (from the logarithms' root mean square), within the bar of 30, being about 12 times too low at 100 °C and 19 times too high at 400. Its activation energy was 54% (0.44 eV) over the slope through those four, which misses the bar of 25%, and the other methods' were 46 to 68% over. The search was widened after the first comparison, in which HSE06 had a factor of 14 and 61%. The four are from one study, by way of a later paper's figure, of films rich in H whose ratio we took to be 1:1:1, and don't lie on one line: deuterium's slope up to 200 °C is 0.89 eV, and H's from 300 °C is 1.29. In crystalline ZnO, where we set no bar as measured slopes disagree, HSE06's diffusivity at 300 °C was about 85 times two measured ones, which traps may lower. Models of films' anneals and transistors' drift that were built on like calculations have missed their tests against measurements.", "cell": {"atoms": "In30 Sn10 Zn20 O85", "side_Å": 12.31, "film's_density_g/cm³": 6.55}, "site": "cell 6, site 104, an O that was chosen at random, apart from its cell's others", "charges": [{"charge": "+1", "start": {"hydrogen_is": "a hydroxyl", "hydrogen": [{"nearest_O_Å": 0.988, "next_O_Å": 1.74, "between_those_O_Å": 2.61, "nearest_O's_metals": "Zn at 2.07 Å (5 O), Zn at 2.08 Å (4 O), In at 2.17 Å (6 O)", "Bader_charge_e": 0.6}]}, "search": "37 relaxations at neighbouring places, 69 NEBs and 91 saddles", "hops": [{"hop": "the proton moves to another O", "saddles_on_the_way": 2, "at_the_highest": "H turns on its O", "H_moves_Å": [3.18], "film's_change": {"furthest_move": "O by 0.53 Å", "move_over_0.5_Å": "1 O", "bonds_made": "1 Zn–O"}, "saddle": {"its_unstable_mode_moves_most": "H", "hydrogen": [{"nearest_O_Å": 0.964, "next_O_Å": 2.15, "between_those_O_Å": 2.92, "nearest_O's_metals": "Zn at 1.99 Å (4 O), Sn at 2.03 Å (5 O)", "Bader_charge_e": 0.56}], "atoms_within_3.5_Å_of_the_moving_H_xyz": "H 0.00 0.00 0.00; O 0.25 0.61 0.71; Zn 0.44 -0.19 -2.08; O 0.86 -1.75 -0.91; Zn -1.41 0.63 1.80; Zn -0.73 -2.39 0.26; O -1.18 0.94 -2.08; Sn 1.62 2.04 0.26; Zn 2.48 -0.87 0.12; O -1.21 -1.35 1.91; O 1.94 1.16 -1.76; O -2.16 -1.86 -1.23; O -3.03 0.81 0.57; In -2.99 0.06 -1.55; O 2.28 -1.97 1.56; Zn 0.63 -2.05 2.62; O 0.49 3.36 -0.61; O 3.15 1.04 0.96", "imaginary_wavenumber_cm⁻¹": 369}, "end": {"hydrogen_is": "a hydroxyl", "hydrogen": [{"nearest_O_Å": 0.983, "next_O_Å": 2.22, "between_those_O_Å": 3.15, "nearest_O's_metals": "Sn at 2.05 Å (5 O), Zn at 2.05 Å (4 O)", "Bader_charge_e": 0.6}]}, "end_over_the_start_eV": {"r²SCAN": 0.14, "HSE06": 0.21, "DD-PBE0": 0.21, "HISS": 0.28, "HSE06, relaxed": 0.22}, "barrier_eV": {"r²SCAN": 0.54, "HSE06": 0.61, "DD-PBE0": 0.61, "HISS": 0.66, "HSE06, relaxed": 0.61}, "barrier's_range_across_methods": {"eV": 0.12, "percent_of_their_mean": 20}, "zero-point_change_eV": -0.03, "rates": {"100 °C": {"prefactor_THz": 15.0, "log10_of_the_rate_per_second": {"r²SCAN": 5.9, "HSE06": 5.0, "DD-PBE0": 5.0, "HISS": 4.2, "HSE06, relaxed": 4.9}, "range_in_decades": 1.7, "H's_rate_over_D's": 1.4}, "250 °C": {"prefactor_THz": 15.0, "log10_of_the_rate_per_second": {"r²SCAN": 8.0, "HSE06": 7.3, "DD-PBE0": 7.3, "HISS": 6.8, "HSE06, relaxed": 7.3}, "range_in_decades": 1.2, "H's_rate_over_D's": 1.3}, "400 °C": {"prefactor_THz": 15.0, "log10_of_the_rate_per_second": {"r²SCAN": 9.1, "HSE06": 8.6, "DD-PBE0": 8.6, "HISS": 8.2, "HSE06, relaxed": 8.6}, "range_in_decades": 0.9, "H's_rate_over_D's": 1.3}}}, {"hop": "the proton moves to another O", "saddles_on_the_way": 2, "H_moves_Å": [2.37], "film's_change": {"furthest_move": "Zn by 1.20 Å", "move_over_0.5_Å": "2 Zn and 1 O", "bonds_broken": "2 Zn–O", "bonds_made": "3 Zn–O"}, "saddle": {"its_unstable_mode_moves_most": "H", "hydrogen": [{"nearest_O_Å": 1.203, "next_O_Å": 1.28, "between_those_O_Å": 2.42, "nearest_O's_metals": "Zn at 2.00 Å (4 O), In at 2.15 Å (5 O), In at 2.39 Å (6 O)", "Bader_charge_e": 0.6}], "atoms_within_3.5_Å_of_the_moving_H_xyz": "H 0.00 0.00 0.00; O -0.98 -0.01 0.69; O 0.62 0.06 -1.12; In -1.23 -0.96 -1.49; Zn -0.91 1.99 0.64; Zn 2.18 -1.10 -1.29; Zn 1.25 1.85 -1.70; O 2.64 -0.56 0.81; O -0.24 -2.73 -1.01; O -2.26 0.87 -1.87; Zn 1.74 -0.57 2.54; O -0.19 2.98 -1.07; In -2.77 -1.03 1.29; O 0.24 2.46 2.12; O 0.97 -2.36 2.29; O 2.49 2.43 -0.29", "imaginary_wavenumber_cm⁻¹": 1153}, "end": {"hydrogen_is": "a hydroxyl", "hydrogen": [{"nearest_O_Å": 1.003, "next_O_Å": 1.75, "between_those_O_Å": 2.73, "nearest_O's_metals": "Zn at 2.11 Å (4 O), In at 2.18 Å (5 O), In at 2.28 Å (6 O)", "Bader_charge_e": 0.62}]}, "end_over_the_start_eV": {"r²SCAN": -0.34, "HSE06": -0.33, "DD-PBE0": -0.33, "HISS": -0.32, "HSE06, relaxed": -0.32}, "barrier_eV": {"r²SCAN": 0.67, "HSE06": 0.66, "DD-PBE0": 0.67, "HISS": 0.68, "HSE06, relaxed": 0.66}, "barrier's_range_across_methods": {"eV": 0.02, "percent_of_their_mean": 3}, "zero-point_change_eV": -0.11, "rates": {"100 °C": {"prefactor_THz": 450.0, "log10_of_the_rate_per_second": {"r²SCAN": 5.6, "HSE06": 5.7, "DD-PBE0": 5.6, "HISS": 5.5, "HSE06, relaxed": 5.7}, "range_in_decades": 0.2, "H's_rate_over_D's": 6.1}, "250 °C": {"prefactor_THz": 110.0, "log10_of_the_rate_per_second": {"r²SCAN": 7.6, "HSE06": 7.6, "DD-PBE0": 7.6, "HISS": 7.5, "HSE06, relaxed": 7.6}, "range_in_decades": 0.2, "H's_rate_over_D's": 3.3}, "400 °C": {"prefactor_THz": 56.0, "log10_of_the_rate_per_second": {"r²SCAN": 8.7, "HSE06": 8.8, "DD-PBE0": 8.7, "HISS": 8.7, "HSE06, relaxed": 8.8}, "range_in_decades": 0.1, "H's_rate_over_D's": 2.5}}}, {"hop": "the proton moves to another O", "saddles_on_the_way": 4, "H_moves_Å": [2.71], "film's_change": {"furthest_move": "Zn by 1.23 Å", "move_over_0.5_Å": "1 Zn and 2 O", "bonds_broken": "3 Zn–O", "bonds_made": "2 Zn–O"}, "saddle": {"its_unstable_mode_moves_most": "H", "hydrogen": [{"nearest_O_Å": 1.241, "next_O_Å": 1.25, "between_those_O_Å": 2.49, "nearest_O's_metals": "Zn at 1.90 Å (4 O), Sn at 2.00 Å (5 O)", "Bader_charge_e": 0.6}], "atoms_within_3.5_Å_of_the_moving_H_xyz": "H 0.00 0.00 0.00; O 0.70 -0.92 -0.45; O -0.64 0.97 0.46; Zn 0.63 -1.74 1.27; Zn -2.12 0.72 -0.91; O 2.10 0.91 0.94; In 0.87 2.44 -0.01; Sn 2.42 -0.02 -0.92; O -2.30 -1.21 -0.66; O 1.51 1.46 -1.85; O -0.54 -0.99 2.66; In -0.79 1.14 2.60; Zn 0.20 0.91 -3.22; O -1.32 1.86 -2.49; O -0.42 -0.97 -3.30", "imaginary_wavenumber_cm⁻¹": 1059}, "end": {"hydrogen_is": "a hydroxyl", "hydrogen": [{"nearest_O_Å": 0.973, "next_O_Å": 2.29, "between_those_O_Å": 2.91, "nearest_O's_metals": "In at 2.17 Å (5 O), In at 2.23 Å (6 O), Zn at 2.23 Å (5 O)", "Bader_charge_e": 0.57}]}, "end_over_the_start_eV": {"r²SCAN": 0.09, "HSE06": 0.04, "DD-PBE0": 0.04, "HISS": -0.09, "HSE06, relaxed": 0.04}, "barrier_eV": {"r²SCAN": 0.91, "HSE06": 0.88, "DD-PBE0": 0.88, "HISS": 0.84, "HSE06, relaxed": 0.87}, "barrier's_range_across_methods": {"eV": 0.06, "percent_of_their_mean": 7}, "zero-point_change_eV": -0.07, "rates": {"100 °C": {"prefactor_THz": 20.0, "log10_of_the_rate_per_second": {"r²SCAN": 1.1, "HSE06": 1.5, "DD-PBE0": 1.4, "HISS": 1.9, "HSE06, relaxed": 1.6}, "range_in_decades": 0.8, "H's_rate_over_D's": 5.4}, "250 °C": {"prefactor_THz": 6.3, "log10_of_the_rate_per_second": {"r²SCAN": 4.1, "HSE06": 4.4, "DD-PBE0": 4.3, "HISS": 4.7, "HSE06, relaxed": 4.4}, "range_in_decades": 0.6, "H's_rate_over_D's": 3.1}, "400 °C": {"prefactor_THz": 3.5, "log10_of_the_rate_per_second": {"r²SCAN": 5.8, "HSE06": 6.0, "DD-PBE0": 5.9, "HISS": 6.2, "HSE06, relaxed": 6.0}, "range_in_decades": 0.5, "H's_rate_over_D's": 2.4}}}], "notes": ["It also shifts to and from a neighbouring place, over less than 0.2 eV and with too low a barrier back to count as a hop."]}, {"charge": "−1", "start": {"hydrogen_is": "H on metal", "hydrogen": [{"nearest_O_Å": 2.435, "its_metals": "Sn at 1.75 Å (5 O), Zn at 2.03 Å (4 O)", "Bader_charge_e": -0.41}]}, "search": "22 relaxations at neighbouring places, 13 NEBs and 21 saddles", "ionising": "It can give electrons to the conduction band, as it becomes a hydroxyl. In r²SCAN the lowest such way found has its top 0.67 eV over the start. That is only an upper bound, and has no rate, since the band lies well over its true edge at this k-point. That way is lower than any hop that was found at this charge, so in r²SCAN it would probably ionise first.", "hops": [{"hop": "from H on metal to a hydroxyl", "saddles_on_the_way": 1, "H_moves_Å": [3.96], "film's_change": {"furthest_move": "O by 0.85 Å", "move_over_0.5_Å": "2 O and 2 Zn", "bonds_broken": "2 Zn–O", "bonds_made": "1 Zn–O"}, "saddle": {"its_unstable_mode_moves_most": "H", "hydrogen": [{"nearest_O_Å": 1.576, "its_metals": "Sn at 1.72 Å (4 O), Zn at 2.10 Å (5 O)", "Bader_charge_e": -0.07}], "atoms_within_3.5_Å_of_the_moving_H_xyz": "H 0.00 0.00 0.00; O 0.34 -1.37 0.70; Sn -1.59 0.40 -0.52; Zn 1.69 -1.04 -0.70; O 0.52 1.48 2.18; In 1.24 -0.52 2.38; Zn -1.09 -2.52 -0.26; O -2.21 0.99 1.52; O 1.69 -0.06 -2.45; O 2.84 -0.38 0.87; Zn 0.26 2.86 0.86; O -1.45 -0.53 -2.59; O -2.74 -1.26 -0.25; O 0.38 -2.57 -1.61; O 1.77 2.52 -0.24; O -0.36 2.35 -2.46; Zn 2.99 1.52 0.84"}, "end": {"hydrogen_is": "a hydroxyl", "hydrogen": [{"nearest_O_Å": 0.986, "next_O_Å": 1.86, "between_those_O_Å": 2.83, "nearest_O's_metals": "In at 2.19 Å (6 O), Zn at 2.20 Å (5 O), Sn at 2.41 Å (5 O)", "Bader_charge_e": 0.59}], "trapped_electrons": {"of_the_highest_filled_level": "Sn with 5 O has 25% (and gains 0.83 e), Zn with 3 O has 13% (and gains 0.23 e)", "closest_of_those_metals": "Sn–Zn at 2.68 Å, against 3.27 in the perfect film"}}, "end_over_the_start_eV": {"r²SCAN": -0.41, "HSE06": -0.43, "DD-PBE0": -0.43, "HISS": -0.22, "HSE06, relaxed": -0.44}, "barrier_eV": {"r²SCAN": 1.37, "HSE06": 1.45, "DD-PBE0": 1.46, "HISS": 1.72, "HSE06, relaxed": 1.44}, "barrier's_range_across_methods": {"eV": 0.34, "percent_of_their_mean": 23}, "notes": ["At the end, in r²SCAN, the highest filled level lies over the conduction edge or within 0.3 eV of it, so in a larger cell the band may take its electrons.", "It has no rates, as the start or the saddle has another imaginary mode, or the saddle none."]}, {"hop": "H moves among the metals", "saddles_on_the_way": 1, "H_moves_Å": [2.65], "film's_change": {"furthest_move": "O by 1.18 Å", "move_over_0.5_Å": "2 O and 2 Zn", "bonds_broken": "1 Zn–O", "bonds_made": "4 Zn–O"}, "saddle": {"its_unstable_mode_moves_most": "H", "hydrogen": [{"nearest_O_Å": 2.053, "its_metals": "Zn at 1.62 Å (4 O), In at 1.94 Å (6 O), In at 2.36 Å (5 O)", "Bader_charge_e": -0.37}], "atoms_within_3.5_Å_of_the_moving_H_xyz": "H 0.00 0.00 0.00; Zn 0.41 0.06 1.57; In -1.26 1.18 -0.87; O -0.10 -0.28 -2.03; O 1.85 -1.03 0.50; O -1.51 0.96 1.31; In 1.85 -0.36 -1.43; O -2.56 -1.06 -0.33; O 0.87 1.93 2.07; Sn -1.52 -2.49 0.54; O 2.00 1.90 -1.30; O -0.61 3.16 -0.06; Zn 1.49 2.92 0.39; O 0.64 -1.10 3.08", "imaginary_wavenumber_cm⁻¹": 582}, "end": {"hydrogen_is": "H on metal", "hydrogen": [{"nearest_O_Å": 2.216, "its_metals": "Zn at 1.83 Å (4 O), Zn at 1.84 Å (5 O), In at 2.20 Å (5 O), In at 2.24 Å (4 O)", "Bader_charge_e": -0.47}]}, "end_over_the_start_eV": {"r²SCAN": 1.24, "HSE06": 1.36, "DD-PBE0": 1.38, "HISS": 1.69, "HSE06, relaxed": 1.34}, "barrier_eV": {"r²SCAN": 1.95, "HSE06": 2.09, "DD-PBE0": 2.11, "HISS": 2.43, "HSE06, relaxed": 2.06}, "barrier's_range_across_methods": {"eV": 0.48, "percent_of_their_mean": 23}, "zero-point_change_eV": -0.08, "rates": {"100 °C": {"prefactor_THz": 860.0, "log10_of_the_rate_per_second": {"HSE06": -13.3, "DD-PBE0": -13.6, "HISS": -17.9, "HSE06, relaxed": -12.9}, "range_in_decades": 5.0, "H's_rate_over_D's": 1.6}, "250 °C": {"prefactor_THz": 630.0, "log10_of_the_rate_per_second": {"HSE06": -5.4, "DD-PBE0": -5.5, "HISS": -8.6, "HSE06, relaxed": -5.0}, "range_in_decades": 3.6, "H's_rate_over_D's": 1.5}, "400 °C": {"prefactor_THz": 560.0, "log10_of_the_rate_per_second": {"HSE06": -0.9, "DD-PBE0": -1.1, "HISS": -3.4, "HSE06, relaxed": -0.7}, "range_in_decades": 2.8, "H's_rate_over_D's": 1.4}}, "notes": ["At the saddle, in r²SCAN, the highest filled level lies over the conduction edge or within 0.3 eV of it, so in a larger cell the band may take its electrons.", "At the end, in r²SCAN, the highest filled level lies over the conduction edge or within 0.3 eV of it, so in a larger cell the band may take its electrons."]}]}], "note_on_the_runs": "A run of rough relaxations has up to four, with the time of all and the steps of the longest.", "run_times": ["rough r²SCAN relaxations of a search, in our DFT code, 16 runs (146 atoms): 125 to 1,218 s each on 4 vCPUs (AMD EPYC, Intel Xeon).", "rough r²SCAN bands, with their saddles and descents, in our DFT code, 82 runs (146 atoms): 181 to 5,263 s each on 4 vCPUs (AMD EPYC, Intel Xeon).", "r²SCAN saddle search and single point, in our DFT code, 6 runs (146 atoms): 241 to 640 s each on 8 vCPUs (AMD EPYC, Intel Xeon).", "single points in HSE06, DD-PBE0, HISS, with the search for lower states, in our DFT code, 10 runs (146 atoms): 37 to 134 s each on one H100.", "HSE06 saddle search and single point, in our DFT code, 5 runs (146 atoms): 31 to 47 s each on one H100.", "r²SCAN relaxation and single point, in our DFT code, 5 runs (146 atoms): 193 to 297 s each on 8 vCPUs (Intel Xeon).", "HSE06 relaxation and single point, in our DFT code, 5 runs (146 atoms): 23 to 37 s each on one H100.", "the whole cell's rough r²SCAN force constants, by finite differences, in our DFT code, 7 runs (146 atoms): 148 to 178 s each on one H100."]}